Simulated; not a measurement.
{"material": "4 layers of MoS₂, stacked as AbA BcB CbC BaB", "series": ["4 layers of MoS₂: the stacking changes"], "method": "Plane-wave PAW DFT in VASP, with static nuclei and a dipole correction, for a free-standing stack. It's relaxed in r²SCAN+rVV10 at 380 eV and 12×12 k-points, and again in each of rev-vdW-DF2, optB86b-vdW and LDA, on that method's own lattice. The lattice is the lone layer's. HSE06-D3(BJ) gives single points on the r²SCAN+rVV10 structures, at 350 eV and 6×6 k-points. Levels are generalised Kohn–Sham ones, on the mesh and the lines of symmetry, or for HSE06 on its mesh and at the main method's edges and valleys. Spin–orbit coupling is left out unless it's named, and starts with spin were tried in r²SCAN+rVV10. Each layer's type of structure is assumed, and it may never have been made in that form. The stacking is chosen, and keeps its threefold symmetry. It needn't be the lowest. The FFT grids are set by hand, so that compared runs share them, and VASP warns wherever one is under its accurate size.", "definitions": "A stacking's letters are its planes' sites from the bottom, with capitals for the anions and a space between layers. Two layers are parallel if the sites run the same way from the first plane of each to its second. The binding energy is against the layers alone on the same lattice, per area of one interface, and a spacing is between the facing planes of atoms. The potential's step is the electrostatic potential in the vacuum above less that below, and so is positive where the dipole points up. An electron's vacuum level is that much higher below than above. The polarisation is the dipole per area, which is ε₀ times the step. The moved electrons are those that cross the middle of a gap as the layers are put together.", "known_errors": ["Against measurements, r²SCAN+rVV10's mean absolute error, as a share of their mean, is 16% for the steps of BN's and four dichalcogenides' parallel stacks of 2 to 6 layers (chiefly Wang et al., arXiv:2108.07659, and Cao et al., arXiv:2407.20303; 14 values, mostly too low; 18% in changes between like cases, with 13 of 16 the right way; mark met); 0.3% for hexagonal layers' lattice constants, against their bulk crystals' (11 values, mostly too high; 2.2% in changes between like cases, with 53 of 53 the right way; mark met); 1.6% for the distances between layers' middles, against their bulk crystals' (13 values, mostly too high; 3.4% in changes between like cases, with 67 of 67 the right way; mark met). The marks are our own, and were set beforehand.", "r²SCAN+rVV10's steps are 10% off measured ones in bilayers and 20% in thicker stacks, for BN and dichalcogenides. It puts MoS₂'s above those of WS₂, MoSe₂ and WSe₂, where the one study of all four puts it lowest.", "The LDA has no long-range dispersion. Its binding energies in an early sample of bilayers differ from r²SCAN+rVV10's by 34% (144 cases, mostly below, and 50% at worst).", "Band edges and gaps weren't checked against measurements. These methods' gaps, HSE06's included, are usually under a free layer's quasiparticle gap."], "layers": [{"layer": "MoS₂", "structure": "trigonal prismatic (H)", "r²SCAN+rVV10": {"own_lattice_constant_A": 3.171, "strain_percent": 0.0, "size_of_its_own_step_V": 0.0}}], "each_layer_against_the_one_below": ["parallel", "antiparallel", "parallel"], "lattice_constant_A": {"r²SCAN+rVV10": 3.171, "rev-vdW-DF2": 3.163, "optB86b-vdW": 3.161, "LDA": 3.12}, "binding_energy_meV_per_A2": {"r²SCAN+rVV10": 22.12, "LDA": 12.72}, "spacings_from_the_bottom_A": {"r²SCAN+rVV10": [3.099, 3.112, 3.099], "rev-vdW-DF2": [3.018, 3.04, 3.019], "optB86b-vdW": [3.036, 3.057, 3.037], "LDA": [2.893, 2.93, 2.895]}, "potential's_step_mV": {"r²SCAN+rVV10": -111.2, "rev-vdW-DF2": -126.1, "optB86b-vdW": -118.8, "LDA": -167.3, "HSE06-D3(BJ)": -101.6}, "methods_agree_on_its_sign": "yes", "polarisation_pC_per_m": {"r²SCAN+rVV10": -0.985, "rev-vdW-DF2": -1.117, "optB86b-vdW": -1.052, "LDA": -1.481, "HSE06-D3(BJ)": -0.9}, "rise_of_the_mean_potential_at_the_atoms_from_each_layer_to_the_next_mV": {"r²SCAN+rVV10": [-47.2, -0.9, -61.7], "rev-vdW-DF2": [-53.0, -1.4, -69.9], "rev-vdW-DF2 with spin–orbit coupling": [-53.0, -1.4, -69.8], "optB86b-vdW": [-50.4, -1.2, -65.3], "LDA": [-68.8, -1.9, -93.8], "HSE06": [-43.6, -0.7, -56.4]}, "electrons_moved_up_across_each_gap_1e12_per_cm2": {"r²SCAN+rVV10": [1.69, -0.05, 1.79]}, "gap_eV": {"r²SCAN+rVV10": 1.107, "rev-vdW-DF2": 0.983, "rev-vdW-DF2 with spin–orbit coupling": 0.971, "optB86b-vdW": 1.015, "LDA": 0.854, "HSE06": 1.52}, "valence_and_conduction_edges_against_the_vacuum_above_eV": {"r²SCAN+rVV10": [-5.601, -4.494], "rev-vdW-DF2": [-5.618, -4.635], "rev-vdW-DF2 with spin–orbit coupling": [-5.615, -4.643], "optB86b-vdW": [-5.587, -4.572], "LDA": [-5.532, -4.678], "HSE06": [-5.832, -4.312]}, "their_places": {"r²SCAN+rVV10": ["Γ, with 7%, 34%, 43% and 15% on the layers from the bottom", "K, with 100%, 0%, 0% and 0% on the layers from the bottom"], "rev-vdW-DF2 with spin–orbit coupling": ["Γ, with 7%, 33%, 44% and 16% on the layers from the bottom", "0.53 of the way from Γ to K, with 28%, 41%, 26% and 6% on the layers from the bottom"], "HSE06": ["Γ, with 8%, 35%, 43% and 15% on the layers from the bottom", "K, with 100%, 0%, 0% and 0% on the layers from the bottom"]}, "r²SCAN+rVV10_structure": {"cell_A": [[2.7463, -1.5856, 0.0], [2.7463, 1.5856, 0.0], [0.0, 0.0, 37.0]], "fractional_positions": {"S": "0.0000 0.0000 0.2057; 0.0000 0.0000 0.2899; 0.3333 0.3333 0.3737; 0.3333 0.3333 0.4580; 0.6667 0.6667 0.5421; 0.6667 0.6667 0.6263; 0.3333 0.3333 0.7101; 0.3333 0.3333 0.7943", "Mo": "0.3333 0.3333 0.2478; 0.6667 0.6667 0.4158; 0.3333 0.3333 0.5842; 0.0000 0.0000 0.7522"}}, "run_times": ["r²SCAN+rVV10 relaxation in VASP, 3 runs (3 atoms): 91 to 117 s each on 8 vCPUs (AMD EPYC).", "r²SCAN+rVV10 relaxation in VASP (12 atoms): 528 s on 16 vCPUs (AMD EPYC).", "r²SCAN+rVV10 single point and bands in VASP (12 atoms): 153 s on 32 vCPUs (AMD EPYC).", "rev-vdW-DF2 relaxation in VASP, 3 runs (3 to 12 atoms): 54 to 359 s each on 8 vCPUs (AMD EPYC).", "rev-vdW-DF2 single point and bands in VASP (12 atoms): 124 s on 16 vCPUs (Intel Xeon).", "rev-vdW-DF2 single point and bands with spin–orbit coupling in VASP (12 atoms): 638 s on 32 vCPUs (Intel Xeon).", "optB86b-vdW relaxation in VASP, 3 runs (3 to 12 atoms): 58 to 330 s each on 8 vCPUs (AMD EPYC).", "optB86b-vdW single point and bands in VASP (12 atoms): 183 s on 16 vCPUs (Intel Xeon).", "LDA relaxation in VASP, 3 runs (3 to 12 atoms): 29 to 425 s each on 8 vCPUs (AMD EPYC).", "LDA single point and bands in VASP (12 atoms): 193 s on 16 vCPUs (Intel Xeon).", "r²SCAN+rVV10 single points with spin in VASP (12 atoms): 969 s on 16 vCPUs (Intel Xeon).", "r²SCAN+rVV10 single points of the layers, together and alone, in VASP (12 atoms): 379 s on 16 vCPUs (AMD EPYC).", "HSE06-D3(BJ) single point in VASP (12 atoms): 2,091 s on 32 vCPUs (AMD EPYC)."]}